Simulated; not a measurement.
{"formula": "CuMgO2", "space_group": "I4_1/amd", "property": "effective masses", "method": {"name": "r²SCAN without spin–orbit coupling or phonons, as the bare bands' conductivity masses, averaged over each edge's carriers at 300 K", "program": "The DFT code and BoltzTraP2 26.3.1", "known_error": "We have no test on magnets, whose masses depend strongly on the functional."}, "notes": ["A carrier's mass is the harmonic mean over directions.", "The distance to the next band is the least at one k-point, among the states within 0.1 eV of the edge.", "The moments are held in their order, which a real crystal may have lost at 300 K. Another order, even of nearly the same energy, can halve or double a heavy mass.", "Values are capped at 50 mₑ. A heavier mass is only rough, and the interpolation's noise can make it far too light.", "Coordinates of k are in the reciprocal axes of the conventional cell.", "The remaining notes are on the crystal's structure and ground state.", "r²SCAN can choose the wrong magnetic order, or give one to a crystal that really has none."], "caution": "Some of these results are doubtful; see the notes after them.", "values": {"electron_mass_mₑ": 2.9, "electron_masses_by_direction_mₑ": {"in the ab plane": 1.9, "along c": "over 50"}, "electron_density_of_states_mass_mₑ": 8.6, "effective_density_of_conduction_states_at_300_K_per_cm3": 6.4e+20, "conduction_bottom_at": "zone-boundary point k = (0.5, 0.5, 0.5)", "distance_to_the_next_conduction_band_of_its_spin_eV": 0.0, "hole_mass_mₑ": 2.5, "hole_masses_by_direction_mₑ": {"in the ab plane": 1.7, "along c": 47}, "hole_density_of_states_mass_mₑ": 4.8, "effective_density_of_valence_states_at_300_K_per_cm3": 2.6e+20, "valence_top_at": "Γ", "distance_to_the_next_valence_band_of_its_spin_eV": 0.0}, "structure": {"origin_choice": 2, "cell": {"a": 5.673, "c": 9.656}, "sites": [["Cu", "8c", 0, 0, 0], ["Mg", "8d", 0, 0, 0.5], ["O", "16h", 0, 0.0132, 0.7201]], "relaxed_in": "r²SCAN", "starting_structure": "a calculated one from the Alexandria database"}, "ground_state": {"method": "r²SCAN", "program": "dft", "energy_above_hull_meV_per_atom": 56, "magnetic_order": "antiferromagnetic"}, "notes_on_the_results": {"notes": ["Electrons, whose edge lies at the zone-boundary point k = (0.5, 0.5, 0.5): 1.95 mₑ in the ab plane and 72 along c, with a harmonic mean of 2.88. Their density-of-states mass, with all bands and valleys, is 8.63 mₑ. Two bands of one spin meet at the edge, to within 5 meV.", "The gap of these bands, 1.37 eV, is well under HSE06's, 3.66, but HSE06 can overstate the gaps of such compounds, so either may be the nearer.", "The remaining notes are on the crystal's structure and ground state.", "Another structure of this formula, one from the Materials Project in space group Cmme, lies 18 meV per atom below the crystal.", "Without a U, the gap in r²SCAN of a compound with moments on an open d shell can be several times too narrow."]}, "run_times": {"this_property": ["r²SCAN single point with band energies, 6 runs (16 atoms, 245 k-points, spin-polarised): from 10 s (bands at 1 k-point) to 33 s (bands at 292 k-points) on 16 vCPUs (AMD EPYC), summing to 2.3 min.", "BoltzTraP2, band interpolation and Boltzmann transport (16 atoms, 10 bands, 565 irreducible k-points): 10 s on 4 vCPUs (Intel Xeon).", "Together these used 37 vCPU-minutes."]}}